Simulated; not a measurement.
{"formula": "Ni2ZnGa", "space_group": "P4/mmm", "property": "plasma frequency and Fermi velocity", "method": {"name": "r²SCAN", "program": "The DFT code and BoltzTraP2 26.3.1", "known_error": "In our tests on 28 metals, its plasma frequencies missed the measured ones by 13% in the median and were mostly too high, most of all in the magnets Fe and FeSn, at 1.7 and 2.6 times the measured."}, "notes": ["BoltzTraP2 interpolated the bands from 6651 irreducible k-points. The sums over the Fermi surface are at 300 K, without spin–orbit coupling. The plasma frequency is Drude's, unscreened. All electrons are taken to have one mean free path λ, which isn't calculated. Correlations that make electrons heavier are left out."], "caution": "The crystal's structure or ground state is in some doubt; see the notes after the results.", "values": {"plasma_frequency_eV": 6.55, "rms_fermi_velocity_1e5_m_per_s": 5.2, "resistivity_times_mean_free_path_1e-16_ohm_m2": 7.66, "lowest_plasma_frequency_eV": 5.86, "highest_plasma_frequency_eV": 7.75, "resistivity_times_mean_free_path_along_best_axis_1e-16_ohm_m2": 6.73, "resistivity_times_mean_free_path_along_worst_axis_1e-16_ohm_m2": 8.23}, "structure": {"cell": {"a": 3.847, "c": 3.175}, "sites": [["Ni", "2e", 0, 0.5, 0.5], ["Zn", "1a", 0, 0, 0], ["Ga", "1c", 0.5, 0.5, 0]], "relaxed_in": "r²SCAN", "starting_structure": "a calculated one from the Open Quantum Materials Database"}, "ground_state": {"method": "r²SCAN", "program": "dft", "energy_above_hull_meV_per_atom": 11, "magnetic_order": "none"}, "notes_on_the_results": {"notes": ["The plasma frequency is 5.86 eV in the ab plane and 7.75 along c, with a root mean square of 6.55. On their own k-mesh, these sums have 0.71 states per eV and atom at the Fermi level.", "The resistivity times λ is 8.23 × 10⁻¹⁶ Ω m² in the ab plane and 6.73 along c, with a harmonic mean of 7.66.", "The remaining notes are on the crystal's structure and ground state.", "Another structure of this formula, one from the Materials Project in space group Fm-3m, lies 8 meV per atom below the crystal."]}, "run_times": {"this_property": ["r²SCAN single point with band energies, 7 runs (4 atoms, 882 k-points): from 9 s (bands at 156 k-points) to 17 s (bands at 320 k-points) on 4 vCPUs (Intel Xeon), summing to 89 s.", "r²SCAN single point with band energies, 4 runs (4 atoms, 882 k-points): from 5 s (bands at 2,457 k-points) to 10 s (bands at 2,217 k-points) on 16 vCPUs, summing to 30 s.", "BoltzTraP2, band interpolation and Boltzmann transport, 4 runs (4 atoms, 3 bands): from 7 s (156 irreducible k-points) to 40 s (2,457 irreducible k-points) on 4 vCPUs (AMD EPYC), summing to 64 s.", "BoltzTraP2, band interpolation and Boltzmann transport (4 atoms, 3 bands, 6,651 irreducible k-points): 3.9 min on 32 vCPUs (AMD EPYC).", "Together these used 2.4 vCPU-hours."]}}